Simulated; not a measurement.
{"formula": "Cu2HgSnSeS3", "space_group": "Cm", "property": "effective masses", "method": {"name": "HSE06 with spin–orbit coupling and without phonons, as the bare bands' conductivity masses, averaged over each edge's carriers at 300 K", "program": "dft"}, "notes": ["Coordinates of k are in the reciprocal axes of the conventional cell.", "The remaining notes are on the crystal's structure and ground state.", "r²SCAN puts Cu's and Ag's filled d levels too high, so such a compound's gap is typically 0.6 to 1.1 eV too narrow, and can close."], "caution": "Some of these results are doubtful; see the notes after them.", "structure": {"cell": {"a": 7.993, "b": 7.996, "c": 6.811, "beta": 125.59}, "sites": [["Cu", "4b", 0, 0.2354, 0], ["Hg", "2a", 0.4927, 0, 0.4815], ["Sn", "2a", 0.9855, 0, 0.4834], ["Se", "2a", 0.3779, 0, 0.7762], ["S", "2a", 0.8892, 0, 0.7654], ["S", "4b", 0.351, 0.2607, 0.2053]], "relaxed_in": "r²SCAN", "starting_structure": "a calculated one from the Open Quantum Materials Database"}, "values": {"electron_mass_mₑ": 0.11, "electron_mass_in_the_lightest_direction_mₑ": 0.099, "electron_mass_in_the_heaviest_direction_mₑ": 0.12, "electron_density_of_states_mass_mₑ": 0.1, "effective_density_of_conduction_states_at_300_K_per_cm3": 8.4e+17, "hole_mass_mₑ": 0.83, "hole_mass_in_the_lightest_direction_mₑ": 0.71, "hole_mass_in_the_heaviest_direction_mₑ": 1.2, "hole_density_of_states_mass_mₑ": 1.0, "effective_density_of_valence_states_at_300_K_per_cm3": 2.6e+19}, "ground_state": {"method": "r²SCAN", "program": "dft", "energy_above_hull_meV_per_atom": 26, "magnetic_order": "none"}, "notes_on_the_results": {"notes": ["Electrons at 300 K, from the DFT code's levels in HSE06, with spin–orbit coupling. The sums are on a k-mesh of 72,576 points, which is filled where there are carriers. HSE06's levels were found at 109 distinct points, and give a gap of 0.62 eV. The electrons lie in one valley at Γ.", "Over all their valleys, the conductivity mass is 0.099 mₑ at 5° from the normal to the ab plane, 0.12 along b and 0.12 at 5° from a, with a harmonic mean of 0.11. The density-of-states mass is 0.10 mₑ, and so the complexity factor is 0.9, which is that mass over the conductivity mass's harmonic mean in all three directions, both unrounded, to the power 3/2. Among the calculated states within 0.1 eV of the edge, the next band lies at least 2.38 eV higher at the same wavevector.", "By our limits, HSE06 was made self-consistent on a thinned k-mesh here. In our tests such a mesh left light masses up to 7% off where the direct gap was under 0.8 eV.", "Holes at 300 K, from the DFT code's levels in HSE06, with spin–orbit coupling. The sums are on a k-mesh of 23,040 points, which is filled where there are carriers. HSE06's levels were found at 975 distinct points, and give a gap of 0.61 eV. The holes lie in one valley that takes in k = (0, 0.03, 0) and the points equivalent to it. At the edge the first two levels, usually one band's two spins, lie 0.02 eV apart. The density-of-states mass allows for that, and the distance to the next band is taken from their mean.", "Over all their valleys, the conductivity mass is 0.71 mₑ along b, 0.72 at 27° from the normal to the ab plane and 1.21 at 27° from a, with a harmonic mean of 0.83. The density-of-states mass is 1.02 mₑ, and so the complexity factor is 1.4, which is that mass over the conductivity mass's harmonic mean in all three directions, both unrounded, to the power 3/2. Among the calculated states within 0.1 eV of the edge, the next band lies at least 0.02 eV lower at the same wavevector.", "These values aren't quite converged: between two k-meshes the masses differ by up to 6%, and the complexity factors by up to 5%."], "on_the_method": {"known_error": "We have no test on so narrow a gap, and in our tests on 15 crystals without moments and with gaps over 1 eV, HSE06's electron masses were typically 10% from the measured ones, while holes' are less sure."}}, "run_times": {"this_property": ["HSE06 single point with band energies, 2 runs (8 atoms, 80 k-points): 36 s (bands at 2 k-points) and 38 s (bands at 5 k-points) on 16 vCPUs (AMD EPYC).", "HSE06 single point (8 atoms, 80 k-points): 59 s on 16 vCPUs (Intel Xeon).", "r²SCAN single point with band energies, 2 runs (8 atoms, 32 k-points, bands at 88 k-points): 28 to 32 s each on 4 vCPUs (Intel Xeon).", "HSE06+SOC single point with band energies, 87 runs (8 atoms, 45 k-points): from 3.0 min (bands at 12 k-points) to 7.9 min (bands at 14 k-points) on 16 vCPUs, summing to 8.0 h.", "Together these used 128 vCPU-hours."]}}